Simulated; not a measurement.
{"material": "YB₂ on AlN(0001)", "family": "contacts to nitride semiconductors", "design": {"semiconductor": "AlN", "face": "(0001)", "contact": "YB2"}, "name": "YB₂ on AlN(0001)", "semiconductor": "AlN", "semiconductor_face": "(0001)", "contact": "YB2", "contact_structure": "relaxed from COD 1510853", "contact_space_group": "P6/mmm", "spin": "none, so any magnetic order is left out", "terminating_element": null, "segregated_element": null, "method": "Periodic cells of alternating semiconductor and contact, each with two interfaces and its own orientation of the contact, which takes the strain. The learned potential PET-MAD chose each cell's endings and arrangement. Our DFT code then relaxed all but the semiconductor's middle in r²SCAN (PAW, 480 eV). A barrier joins r²SCAN's Fermi level to the bulk's HSE06 band edges through the electrostatic potential in that middle, with spin–orbit coupling in the valence edge. It is the named face's, and the interface energy is the mean of that face's and the opposite one's. The interface energy is against the bulk semiconductor and the strained contact, whose strain energy is the learned potential's, at the chemical potentials given, which are in the middle of any range that is left free, and against the pure element for any added atoms. That with no reservoir has each cell at the potentials that favour it least, of those that the two crystals allow. A relaxation has settled once its forces are under 0.12 eV/Å and the next step promises under 0.03 eV, or once they are under 0.35 eV/Å and two steps have gained under 0.03 eV.", "check_against_measurements": {"summary": "This method failed its comparison with measurements on such contacts. Against published electron barriers of 13 contacts on GaN and AlN, it was 1.16 eV off (root mean square), though studies of n-type and p-type layers differ by more than that among themselves. Within one study, the difference between two contacts was 1.00 eV off, which is worse than the 0.42 eV of predicting none. AlGaN₂, BN, most compounds and interface energies are unchecked. That comparison came before the search was made to favour stoichiometric faces, and a rerun of most of its cases was still worse than predicting none. The calculated gaps of GaN and AlN are 3.15 and 5.61 eV, against a measured 3.43 (Liu et al., MRS Proceedings) and 6.02 (Physical Review B 82, 075208, 2010). So these values are this method's, and aren't known to be a real contact's.", "properties": {}}, "notes": ["with one cell, the barrier is that of the arrangement found, and another search could give a different one", "on this polar face the barrier is rough, as the potential's slope in the semiconductor's middle is followed in a straight line to the face", "every interface is clean and at 0 K; the search lets the outer 3 to 4 Å of each crystal mix, which for a reactive metal can take up most or all of the contact, as that may be only 11 Å thick", "the search is short and can miss the lowest arrangement, and the barriers have no image lowering or band bending", "the k-mesh is shifted to leave out the zone's centre, so states at a band's very edge aren't sampled; a negative barrier means that the Fermi level lies in the band, and its size is rough", "VASP supplied the band edges' small steps from the k-mesh to the true extrema, and the spin–orbit shift", "in choosing the cells, any more or less N than a stoichiometric face has was priced at whichever end of the semiconductor's range of chemical potentials favours it least", "the search could add or remove outer atoms, so the element that meets the contact needn't be the one that usually ends this face"], "electron_barrier_eV": 3.16, "hole_barrier_eV": 2.45, "hse06_band_gap_eV": 5.61, "interface_energy_J_per_m2": 1.66, "interface_energy_with_no_reservoir_J_per_m2": 2.59, "values_are": "means over the cells", "cells_without_a_result": 0, "barrier_standard_error_eV": 0.27, "barrier_standard_error_is": "from the 0.27 eV by which such a contact's cells usually scatter", "chemical_potentials_against_the_elements_eV": {"Al": -1.63, "N": -1.63, "Y": -0.96, "B": -0.48}, "cells": [{"contact_face": "(0001)", "contact_strains_percent": [-5.9, -5.9], "area_angstrom2": 25.1, "formula": "Al27B18N27Y12", "electron_barrier_eV": 3.16, "hole_barrier_eV": 2.45, "interface_energy_J_per_m2": 1.66, "rough_electron_barrier_at_the_opposite_face_eV": 1.24, "k_mesh": [6, 6, 1], "largest_force_eV_per_angstrom": 0.025, "relaxation_settled": true, "thickest_mixed_layer_angstrom": 0.0, "contact_atoms": 30, "contact_atoms_over_3.6_angstrom_from_the_semiconductors": 24, "structure_from_the_learned_potential": {"lattice_angstrom": [[0.0, 5.38, 0.0], [-4.659, -2.69, 0.0], [-1.551, -0.89, 37.083]], "species": ["B", "B", "B", "B", "B", "B", "Y", "Y", "Y", "N", "N", "N", "Al", "Al", "Al", "N", "N", "N", "Al", "Al", "Al", "N", "N", "N", "Al", "Al", "Al", "N", "N", "N", "Al", "Al", "Al", "N", "N", "N", "Al", "Al", "Al", "N", "N", "N", "Al", "Al", "Al", "N", "N", "N", "Al", "Al", "Al", "N", "N", "N", "Al", "Al", "Al", "N", "N", "N", "Al", "Al", "Al", "Y", "Y", "Y", "B", "B", "B", "B", "B", "B", "Y", "Y", "Y", "B", "B", "B", "B", "B", "B", "Y", "Y", "Y"], "cartesian_positions_angstrom": [[-3.104, 1.787, -14.14], [-1.551, 4.477, -14.14], [-4.657, -0.903, -14.14], [-3.104, -0.005, -14.13], [-1.551, 2.685, -14.13], [-4.657, 2.685, -14.13], [-4.657, 0.892, -12.244], [-1.551, 0.892, -12.244], [-3.104, 3.582, -12.244], [-1.552, 2.688, -10.379], [0.0, -0.002, -10.379], [-3.105, -0.002, -10.379], [-1.552, 4.48, -9.652], [-4.658, -0.899, -9.652], [-3.105, 1.791, -9.652], [-4.659, -0.898, -7.797], [-1.553, -0.898, -7.797], [-3.105, 1.792, -7.797], [-1.553, 2.689, -7.158], [-0.0, -0.001, -7.158], [-3.107, -0.001, -7.158], [-3.106, -0.001, -5.289], [-0.0, -0.001, -5.289], [-1.553, 2.689, -5.289], [-0.0, 1.792, -4.662], [-1.553, 4.482, -4.662], [-3.106, 1.792, -4.662], [0.0, 1.793, -2.781], [-1.553, 4.483, -2.781], [-3.106, 1.793, -2.781], [-3.106, 0.0, -2.193], [0.0, 0.0, -2.193], [-1.553, 2.69, -2.193], [-3.106, 0.0, -0.294], [0.0, 0.0, -0.294], [-1.553, 2.69, -0.294], [0.0, 1.793, 0.294], [-1.553, 4.483, 0.294], [-3.106, 1.793, 0.294], [0.0, 1.793, 2.193], [-1.553, 4.483, 2.193], [-3.106, 1.793, 2.193], [-3.106, 0.0, 2.781], [0.0, 0.0, 2.781], [-1.553, 2.69, 2.781], [-3.106, 0.0, 4.688], [0.0, 0.0, 4.688], [-1.553, 2.69, 4.688], [0.0, 1.794, 5.264], [-1.553, 4.484, 5.264], [-3.106, 1.794, 5.264], [-3.106, 1.794, 7.175], [-1.552, 4.485, 7.175], [-4.659, -0.895, 7.175], [-1.553, 2.692, 7.742], [-3.106, 0.002, 7.742], [-4.658, -2.688, 7.742], [-3.109, 0.002, 9.658], [-0.003, 0.002, 9.658], [-1.556, 2.692, 9.658], [-0.003, 1.796, 10.26], [-1.556, -0.894, 10.26], [-3.109, 1.796, 10.26], [-3.11, -0.0, 12.983], [-1.557, 2.69, 12.983], [-0.004, -0.0, 12.983], [-1.556, -0.896, 14.98], [-3.108, 1.793, 14.98], [-0.002, 1.793, 14.98], [-0.002, 3.585, 14.987], [-3.108, 3.585, 14.987], [-1.554, 0.896, 14.987], [-3.107, 0.0, 16.98], [-0.001, 0.0, 16.98], [-1.554, 2.69, 16.98], [-3.104, 3.586, 18.963], [-4.657, 0.896, 18.963], [-1.551, 0.896, 18.963], [-1.552, -0.895, 18.962], [-3.105, 1.794, 18.962], [0.001, 1.794, 18.962], [-3.105, 0.002, 20.957], [0.001, 0.002, 20.957], [-1.552, 2.692, 20.957]]}, "structure_relaxed_in_r2scan": {"lattice_angstrom": [[0.0, 5.38, 0.0], [-4.659, -2.69, 0.0], [-1.546, -0.899, 37.081]], "species": ["B", "B", "B", "B", "B", "B", "Y", "Y", "Y", "N", "N", "N", "Al", "Al", "Al", "N", "N", "N", "Al", "Al", "Al", "N", "N", "N", "Al", "Al", "Al", "N", "N", "N", "Al", "Al", "Al", "N", "N", "N", "Al", "Al", "Al", "N", "N", "N", "Al", "Al", "Al", "N", "N", "N", "Al", "Al", "Al", "N", "N", "N", "Al", "Al", "Al", "N", "N", "N", "Al", "Al", "Al", "Y", "Y", "Y", "B", "B", "B", "B", "B", "B", "Y", "Y", "Y", "B", "B", "B", "B", "B", "B", "Y", "Y", "Y"], "cartesian_positions_angstrom": [[-3.115, 1.797, -14.138], [-1.562, 4.487, -14.138], [-4.668, -0.893, -14.138], [-3.115, 0.004, -14.147], [-1.562, 2.694, -14.147], [-4.668, 2.694, -14.147], [-4.67, 0.902, -12.266], [-1.564, 0.902, -12.266], [-3.117, 3.592, -12.266], [-1.552, 2.688, -10.314], [0.001, -0.001, -10.314], [-3.104, -0.001, -10.314], [-1.553, 4.482, -9.657], [-4.658, -0.897, -9.657], [-3.106, 1.792, -9.657], [-4.658, -0.898, -7.768], [-1.552, -0.897, -7.768], [-3.105, 1.792, -7.768], [-1.552, 2.689, -7.17], [0.001, -0.001, -7.17], [-3.105, -0.001, -7.17], [-3.105, -0.0, -5.276], [0.0, -0.0, -5.276], [-1.553, 2.689, -5.276], [0.0, 1.793, -4.675], [-1.553, 4.482, -4.675], [-3.106, 1.793, -4.675], [0.0, 1.793, -2.781], [-1.553, 4.483, -2.781], [-3.106, 1.793, -2.781], [-3.106, 0.0, -2.193], [0.0, 0.0, -2.193], [-1.553, 2.69, -2.193], [-3.106, 0.0, -0.294], [0.0, 0.0, -0.294], [-1.553, 2.69, -0.294], [0.0, 1.793, 0.294], [-1.553, 4.483, 0.294], [-3.106, 1.793, 0.294], [0.0, 1.793, 2.193], [-1.553, 4.483, 2.193], [-3.106, 1.793, 2.193], [-3.106, 0.0, 2.781], [0.0, 0.0, 2.781], [-1.553, 2.69, 2.781], [-3.106, 0.001, 4.674], [-0.001, -0.0, 4.674], [-1.553, 2.69, 4.674], [0.0, 1.793, 5.276], [-1.554, 4.483, 5.276], [-3.106, 1.794, 5.276], [-3.106, 1.793, 7.17], [-1.553, 4.483, 7.17], [-4.659, -0.896, 7.17], [-1.553, 2.69, 7.772], [-3.106, -0.0, 7.772], [-4.659, -2.69, 7.772], [-3.104, -0.0, 9.666], [0.001, -0.001, 9.666], [-1.552, 2.689, 9.666], [0.002, 1.792, 10.296], [-1.551, -0.898, 10.296], [-3.104, 1.792, 10.296], [-3.111, 0.004, 13.026], [-1.558, 2.693, 13.026], [-0.005, 0.004, 13.026], [-1.559, -0.892, 14.958], [-3.112, 1.797, 14.958], [-0.006, 1.797, 14.958], [0.002, 3.586, 14.986], [-3.104, 3.586, 14.986], [-1.551, 0.896, 14.986], [-3.106, 0.001, 16.969], [-0.001, 0.001, 16.969], [-1.554, 2.691, 16.969], [-3.096, 3.581, 18.948], [-4.649, 0.891, 18.948], [-1.543, 0.891, 18.948], [-1.566, -0.889, 18.954], [-3.119, 1.801, 18.954], [-0.013, 1.801, 18.954], [-3.108, 0.002, 20.947], [-0.002, 0.002, 20.947], [-1.555, 2.691, 20.947]]}}], "notes_on_the_results": {"notes": ["the search could add or remove atoms at the chemical potentials given, as if from a reservoir, and the interface energy includes what that gained; had the two crystals been their only source, with pure elements left over, the same cells would give 2.59 J/m², or less if those elements reacted in turn"]}, "run_times": ["structure search with the learned potential PET-MAD, 2 runs (84 to 193 atoms): 669 to 902 s each on 16 vCPUs (AMD EPYC).", "r²SCAN relaxation in our DFT code (84 atoms): 92 s on 16 vCPUs (AMD EPYC).", "r²SCAN single point in our DFT code (84 atoms): 93 s on 16 vCPUs (AMD EPYC)."]}